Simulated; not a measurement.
{"formula": "BaScF5", "space_group": "C2/c", "property": "large polarons", "method": {"name": "r²SCAN, by Fröhlich's model and Feynman's solution of it, from the band masses, the Born charges and the vibrations at Γ", "program": "dft", "known_error": "In our tests on six simple semiconductors and halides, the electrons' coupling lay within 20% of the value that follows from measurements in five (listed by Devreese, arXiv:cond-mat/0004497) and was half of it in CuCl (whose measured phonon we took from memory), and holes, edges of d or f bands and compounds of Pb, Bi or Po weren't tested."}, "notes": ["The remaining notes are on the crystal's structure and ground state.", "The gap of a halide in r²SCAN is typically 25 to 35% too narrow, by our tests."], "caution": "Some of these results are doubtful; see the notes after them.", "structure": {"cell": {"a": 4.478, "b": 15.321, "c": 5.557, "beta": 91.59}, "sites": [["Ba", "4e", 0, 0.1666, 0.25], ["Sc", "4e", 0, 0.4272, 0.25], ["F", "4e", 0, 0.8793, 0.25], ["F", "8f", 0.0099, 0.3236, 0.0133], ["F", "8f", 0.2283, 0.4751, 0.5822]], "relaxed_in": "r²SCAN", "starting_structure": "a guess, made by putting other elements into another crystal's structure, and relaxing or resizing it with learned potentials"}, "values": {"electron_frohlich_coupling": null, "electron_polaron_binding_meV": null, "electron_polaron_mass_m_e": null, "hole_frohlich_coupling": null, "hole_polaron_binding_meV": null, "hole_polaron_mass_m_e": null, "mean_longitudinal_polar_phonon_meV": null}, "ground_state": {"method": "r²SCAN", "program": "dft", "energy_above_hull_meV_per_atom": 32, "magnetic_order": "none"}, "notes_on_the_results": {"notes": ["A vibration at Γ is imaginary, at 134i cm⁻¹, so the crystal would distort. That vibration's kinetic energy is 61% F and 37% Sc. The model can't be solved with that vibration. ε∞, which doesn't depend on the vibrations, is 2.59."]}, "run_times": {"this_property": ["r²SCAN DFPT Γ-point phonons, permittivity and Born charges with their ground state (14 atoms, 48 k-points, further k-points of its own for the field's response): 26 s on 16 vCPUs (AMD EPYC).", "r²SCAN single point with band energies, 2 runs (14 atoms, 48 k-points): 10 s (bands at 105 k-points) and 12 s (bands at 393 k-points) on 16 vCPUs (AMD EPYC).", "r²SCAN single point with band energies, 3 runs (14 atoms, 48 k-points): from 6 s (bands at 1 k-point) to 10 s (bands at 5 k-points) on 4 vCPUs (AMD EPYC), summing to 23 s.", "Together these used 14 vCPU-minutes."]}}